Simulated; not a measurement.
{"formula": "MgPdTeO6", "space_group": "P-31c", "property": "elastic stiffness", "method": {"name": "r²SCAN, from the stresses under strains of about 1% with the atoms relaxed, at 0 K", "program": "dft", "known_error": "In our tests of r²SCAN on semiconductors and insulators without moments, the bulk modulus was typically 6% from the measured one (167 crystals), and the shear modulus 4%, mostly too high (57)."}, "notes": ["The constants are the independent ones, in Voigt's notation, with x along a and y in the plane of a and b.", "The first three moduli are a polycrystal's, as Hill's means of Reuss's and Voigt's bounds, and they give the sound speeds and the Debye temperature. The hydrostatic bulk modulus is a single crystal's, in the limit of zero pressure. The minimum conductivity is Cahill's estimate of what vibrations alone would carry in the same solid fully disordered, at high temperature, and isn't the crystal's.", "An elastically stable crystal can still have unstable vibrations.", "The values leave out spin–orbit coupling.", "The remaining notes are on the crystal's structure and ground state.", "In our tests on compounds of Rh, Ir, Pd, Pt or Au with oxygen or a halogen, the gap in r²SCAN was typically 30 to 50% narrower than HSE06's, which may itself be too wide."], "values": {"bulk_modulus_GPa": 132, "shear_modulus_GPa": 73.4, "young_modulus_GPa": 186, "poisson_ratio": 0.27, "elastically_stable": true, "elastic_constants_GPa": {"C11": 308, "C12": 114, "C13": 71.1, "C33": 152, "C44": 59.3, "C15": -13.2}, "density_g_per_cm3": 5.83, "hydrostatic_bulk_modulus_GPa": 122, "bulk_modulus_bounds_GPa": [122, 142], "shear_modulus_bounds_GPa": [69.6, 77.2], "universal_anisotropy_index": 0.71, "bulk_over_shear_modulus": 1.8, "young_moduli_along_x_y_z_GPa": [246, 246, 128], "linear_compressibilities_along_x_y_z_per_TPa": [1.5, 1.5, 5.18], "longitudinal_sound_speed_km_per_s": 6.28, "transverse_sound_speed_km_per_s": 3.55, "mean_sound_speed_km_per_s": 3.95, "debye_temperature_K": 525, "minimum_lattice_thermal_conductivity_W_per_m_K": 1.5}, "structure": {"cell": {"a": 5.081, "c": 9.034}, "sites": [["Mg", "2b", 0, 0, 0], ["Pd", "2c", "1/3", "2/3", 0.25], ["Te", "2d", "2/3", "1/3", 0.25], ["O", "12i", 0.0089, 0.3551, 0.6326]], "relaxed_in": "r²SCAN", "starting_structure": "a calculated one from the Alexandria database"}, "ground_state": {"method": "r²SCAN", "program": "dft", "energy_above_hull_meV_per_atom": 0, "magnetic_order": "none"}, "run_times": {"this_property": ["r²SCAN relaxation in a fixed cell for the elastic constants, 5 runs (18 atoms, 144 k-points): from 8 s (1 step) to 22 s (5 steps) on 16 vCPUs (AMD EPYC), summing to 81 s."]}}